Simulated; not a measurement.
{"formula": "CaAc2VO6", "space_group": "P2_1/c", "property": "magnetic ground state among collinear orders", "method": {"name": "r²SCAN+U (U = 1 eV on V)", "program": "dft", "known_error": "On oxides and halides with a U in our tests, it told rightly whether a magnet has a net moment or is an antiferromagnet in 158 of 184, missed measured ordered moments by 0.3 μB on average, and gave an order to 10 of 11 that really have none."}, "notes": ["The moments are spins alone, and a site's is that within a sphere whose radius is about 0.4 of its atom's shortest bond.", "The values with spin–orbit coupling rest on a further run, with no atom moved and the spins started along c. All the others leave it out.", "A U can give moments to a compound with one d electron that really has none, as it does the metal SrVO₃, and VO₂, whose ions really pair."], "caution": "Some of these results are doubtful; see the notes after them.", "values": {"magnetic_order": "antiferromagnetic", "kind_of_order_is_decided_in_this_method": true, "net_moment_μB_per_formula_unit": 0.0, "site_moments_μB": {"V": [0.78, -0.78]}, "with_spin_orbit": {"sizes_of_spin_moments_μB": {"V": 0.78}}, "without_it_on_the_same_k_points": {"sizes_of_spin_moments_μB": {"V": 0.78}}, "list_of_orders": [{"order": "the ground state's order (spins opposed in half of the V–V pairs at 5.78 Å, half at 5.81 Å, all at 5.84 Å and all at 5.91 Å)", "energy_meV_per_magnetic_atom": -1.7}, {"order": "spins opposed in half of the V–V pairs at 5.78 Å, half at 5.81 Å, none at 5.84 Å and all at 5.91 Å", "energy_meV_per_magnetic_atom": -1.3}, {"order": "spins opposed in all of the V–V pairs at 5.78 Å, none at 5.81 Å, all at 5.84 Å and none at 5.91 Å", "energy_meV_per_magnetic_atom": -0.4}, {"order": "spins opposed in none of the V–V pairs at 5.78 Å, all at 5.81 Å, all at 5.84 Å and none at 5.91 Å", "energy_meV_per_magnetic_atom": -0.4}, {"order": "parallel spins", "energy_meV_per_magnetic_atom": 0}]}, "structure": {"cell": {"a": 5.838, "b": 5.909, "c": 9.945, "beta": 125.54}, "sites": [["Ca", "2a", 0, 0, 0], ["Ac", "4e", 0.2623, 0.0382, 0.7503], ["V", "2d", 0.5, 0, 0.5], ["O", "4e", 0.1928, 0.021, 0.2759], ["O", "4e", 0.2765, 0.6985, 0.0441], ["O", "4e", 0.3543, 0.2299, 0.0498]], "relaxed_in": "r²SCAN+U (U = 1 eV on V)", "starting_structure": "a calculated one from the Alexandria database"}, "ground_state": {"method": "r²SCAN+U", "program": "dft", "energy_above_hull_meV_per_atom": 3}, "notes_on_the_results": {"notes": ["By their coarse meshes of k-points, the list's energies can be several meV off.", "Spins are opposed in half of the V–V pairs at 5.78 Å and in half at 5.81 Å. The spins form alternating (1 1 −1) layers, 4.2 Å apart.", "This is the lowest state found from nine collinear starts. The list's distances and energies, per V, are from rougher runs with fewer k-points, on the structure relaxed from parallel spins. With the full k-points, and relaxed only where that promised a gain, this state lies 1.6 meV per V below parallel spins. Relaxing this order promised next to no gain, so its structure is the one to which the parallel start relaxed. The list leaves out further states, from −0.4 up.", "The electrons with a U may settle in several states, and this is the lowest that a search found in this cell."]}}